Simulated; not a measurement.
{"formula": "ReS2O9Cl", "space_group": "P-1", "property": "refractive index and optical absorption", "method": {"name": "r²SCAN+rVV10 by independent particles, moved to HSE06's gap, without excitons, local fields, phonons or spin–orbit coupling", "program": "dft", "known_error": "In our tests on three crystals of molecules or rare-gas atoms the refractive index was 6 to 9% too high, partly because their relaxed cells are denser than the measured ones."}, "notes": ["If p, d or f levels of Re form a band edge, spin–orbit coupling mixes them, which can brighten a weak or forbidden transition, though not one that parity forbids, and can shrink the spread between polarisations.", "The onsets rest on HSE06's gap, which is too narrow in such crystals, and leave out excitons, which lower a real edge and so take back much of that error, or reverse it. In our two tests, that gap lay 0.3 and 0.4 eV above the measured edge of absorption.", "Coordinates of k are in the reciprocal axes of the conventional cell.", "The remaining notes are on the crystal's structure and ground state.", "In a crystal of molecules, the gap in r²SCAN+rVV10 was typically 35 to 45% narrower than by G₀W₀ in our tests."], "caution": "Some of these results are doubtful; see the notes after them.", "values": {"refractive_index_at_long_wavelengths": 1.86, "electronic_permittivity": 3.46, "refractive_index_at_589_nm": 1.91, "refractive_index_at_589_nm_by_polarisation": {"at 32° from c": 1.82, "at 52° from a": 1.92, "at 30° from b": 2.0}, "birefringence_at_long_wavelengths": 0.151, "birefringence_at_589_nm": 0.187, "abbe_number": 21, "onset_of_direct_absorption_at_1_per_μm_eV": 4.03, "onset_above_band_gap_eV": 0.01, "onset_of_direct_absorption_at_10_per_μm_eV": 4.3, "direct_absorption_at_589_nm_per_μm": 0, "efficiency_of_an_ideal_solar_cell_0.5_μm_thick_by_direct_absorption_percent": 0.0}, "structure": {"cell": {"a": 7.004, "b": 7.613, "c": 7.913, "alpha": 89.09, "beta": 79.83, "gamma": 67.65}, "sites": [["Re", "2i", 0.2348, 0.2967, 0.1928], ["S", "2i", 0.0913, 0.2617, 0.6279], ["S", "2i", 0.3482, 0.6519, 0.2774], ["Cl", "2i", -0.0078, 0.1783, 0.1811], ["O", "2i", 0.0323, 0.466, 0.67], ["O", "2i", 0.1231, 0.754, 0.4098], ["O", "2i", 0.1659, 0.1396, 0.7586], ["O", "2i", 0.223, 0.2052, 0.457], ["O", "2i", 0.2227, 0.4103, 0.0091], ["O", "2i", 0.319, 0.715, 0.1102], ["O", "2i", 0.3782, 0.4413, 0.2894], ["O", "2i", 0.4535, 0.1005, 0.1448], ["O", "2i", 0.4925, 0.6856, 0.3635]], "relaxed_in": "r²SCAN+rVV10", "starting_structure": "a calculated one from the Materials Project"}, "ground_state": {"method": "r²SCAN+rVV10", "program": "dft", "energy_above_hull_meV_per_atom": 0, "magnetic_order": "none"}, "notes_on_the_results": {"notes": ["Every transition is moved up by 1.10 eV, which makes the least direct gap 4.03 eV, as in HSE06. That is also its band gap, to within 0.02 eV.", "The transition across r²SCAN+rVV10's least direct gap, at a point near k = (−0.27, 0.33, 0.41), is weak: its Kane energy 2|p|²/m is 0.05 eV, as a mean over polarisations. No transition at that point up to 3.0 eV higher has a mean Kane energy of 1 eV.", "Some polarisation reaches 1 per μm at 4.03 eV, and at 4.12 eV all of them do, a spread of 0.09 eV. The first polarisation lies at 32° from b and the last at 56° from a, 89° apart.", "Up to 11 eV, the mean ε₂, smoothed by 0.1 eV, has 6 peaks, of which the lowest in energy and the most prominent are 2.7 at 4.6 eV, 3.2 at 5.1 eV, 2.7 at 5.8 eV and 2.0 at 7.3 eV.", "Spin–orbit coupling, which is left out, narrows the least direct gap by 0.07 eV, and may move the onsets by as much."]}, "run_times": {"this_property": ["HSE06 single point with band energies (26 atoms, 36 k-points, bands at 9 k-points): 31 s on 32 vCPUs (AMD EPYC).", "r²SCAN+rVV10 single point with independent-particle optics (26 atoms, 48 k-points, 179 bands, k·p interpolation between the k-points): 40 s on 16 vCPUs (AMD EPYC).", "r²SCAN+rVV10 single point with independent-particle optics (26 atoms, 48 k-points, 1 k-point for the optics, 52 empty bands): 25 s on 16 vCPUs (AMD EPYC).", "Together these used 34 vCPU-minutes."]}}